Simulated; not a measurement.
{"formula": "In2Se2S", "space_group": "C2/m", "property": "point defect", "of": {"defect": "In vacancy", "site": ["In", "4i", 0.3357, 0, -0.0011]}, "method": {"name": "r²SCAN+rVV10 supercell at one k-point, searched from several starting structures in PBEsol, corrected for its size, and set against HSE06's band edges", "program": "VASP 6.6.1, with our DFT code for the band edges and the permittivity, and pydefect 0.10.1 for the correction"}, "notes": ["Charges from +3 to −3 were calculated, in a supercell of 50 atoms whose images lie 10.4 Å apart. There, at one mean-value k-point, away from Γ, VASP relaxed 51 defect structures with PBEsol, and then, with r²SCAN+rVV10, the best at each charge that the defect held. A relaxation stops, often at its first step in the second functional, once it is predicted to gain under 4 meV more in the first or 8 meV in the second, and that gain is counted. One that runs out of steps may have up to 50 meV left. The size correction (after Kumagai and Oba) uses a static permittivity of 8.2 to 15.2 by axis. Of two sites it is on the one that is lowest at a charge of −3, by 0.36 eV in PBEsol. Its other charges were started only there, and on another site its levels may differ.", "The remaining notes are on the crystal's structure and ground state.", "The gap in r²SCAN+rVV10 is typically 20 to 30% too narrow, by our tests."], "caution": "Some of these results are doubtful; see the notes after them.", "structure": {"cell": {"a": 20.118, "b": 3.967, "c": 6.797, "beta": 88.14}, "sites": [["In", "4i", 0.1189, 0, 0.4444], ["In", "4i", 0.3357, 0, -0.0011], ["Se", "4i", 0.1009, 0, 0.8141], ["Se", "4i", 0.4396, 0, 0.7226], ["S", "4i", 0.2209, 0, 0.2099]], "relaxed_in": "r²SCAN+rVV10", "starting_structure": "a calculated one from the Alexandria database"}, "values": {"stable_charges": null, "transition_levels": null, "formation_energy_with_fermi_level_at_valence_band_top_eV": null, "formation_energy_with_fermi_level_in_mid_gap_eV": null}, "ground_state": {"method": "r²SCAN+rVV10", "program": "our DFT code", "energy_above_hull_meV_per_atom": 45, "magnetic_order": "none"}, "notes_on_the_results": {"notes": ["The band edges are HSE06's, by our DFT code, 2.0 eV apart. Aligned by the mean electrostatic potential, HSE06's valence-band top lies 0.28 eV below r²SCAN+rVV10's, and its conduction-band bottom 0.16 eV above r²SCAN+rVV10's, whose gap is 1.55 eV with the supercell's settings. Unless it is said below, a deep level stays put while those edges move, so its depth changes by that edge's shift.", "The defect's levels aren't settled, since at a charge of +1, 0 and −1 the whole cell rearranged. Started from the same rearrangement, the perfect supercell falls by 0.99 eV in PBEsol, so at the search's rough settings the crystal itself isn't stable.", "The study goes on without counting those runs of the defect, so none of the numbers below is settled. As the Fermi level rises through the gap, the defect's charge goes from +3 to +2, then +1, then −1, then −3. (+3/+2) lies 0.30 eV above the valence-band top and 1.69 eV below the conduction-band bottom. (+2/+1) lies 0.35 eV above the valence-band top and 1.64 eV below the conduction-band bottom. (+1/−1) lies 1.16 eV above the valence-band top and 0.83 eV below the conduction-band bottom. It takes more than one electron at once (negative U), and there the charge 0 lies 0.48 eV higher. (−1/−3) lies 1.32 eV above the valence-band top and 0.67 eV below the conduction-band bottom. It takes more than one electron at once, but there the charge −2 lies 0.07 eV higher, so near that a negative U isn't shown.", "At a charge of −3, its 3 nearest S (at first 2.68 to 2.71 Å away) move by up to 0.7 Å outwards, and its 3 nearest Se (at first 2.70 to 2.77 Å away) move by up to 0.4 Å inwards. At a charge of −1, one Se atom nearby moves 1.2 Å, and then has 1 S at 2.23 Å and 1 In at 2.62 Å, while one other Se atom moves 0.7 Å towards the site. At a charge of +1, one Se atom nearby moves 2.4 Å, into the empty site, and then has 2 Se at 2.46 to 2.49 Å and 2 S at 2.79 to 2.85 Å. At a charge of +2, with one unpaired electron and 68% of the atoms' spin on one Se and one S, one Se atom nearby moves 2.7 Å, into the empty site, and then has 2 Se at 2.41 to 2.45 Å and 2 S at 2.88 Å. At a charge of +3, one Se atom nearby moves 3.1 Å, into the empty site, and then has 1 S at 2.23 Å and 2 Se at 2.47 Å.", "Formation energy, not settled: 1.52 eV with the Fermi level in mid-gap (−0.13 eV at the valence-band top and −0.49 eV at the conduction-band bottom), under the conditions of growth that favour the defect most, with a chemical potential, counted from the element at 0 K, of −1.69 eV for In, in equilibrium with elemental Se and solid In₂Se₃ (structure by analogy). Under the conditions that favour it least, it costs 1.13 eV more. Where the energy is below zero, the defect would form until it had moved the Fermi level. These energies put the crystal 45 meV per atom above its competing phases of other formulas, so it is taken as level with them, which narrows the chemical potentials' range or fixes them.", "At a charge of −3 the defect can capture a hole from the valence-band top, which frees 1.25 eV. Its luminescence isn't settled, since its levels aren't, so these numbers are only for information. The atoms then move, by 4.0 amu^½ Å in mass-weighted distance, and give 0.19 eV to phonons, so the emission peaks at 1.06 eV. Of that relaxation, 0.10 eV is the correction for the cell's size, mostly for the ions' polarisation beyond it. The motion and its forces are only those within the cell. By the forces that set off that motion, the phonons' mean energy is 19 meV, and so the Huang–Rhys factor is 9.9. That makes the band 0.14 eV wide at half its height in the cold, and 0.24 eV at 300 K. The two states' parabolas cross 1.5 eV up, which is the classical barrier to capture without light. Any error in HSE06's gap passes into these energies. This capture is at the level (−2/−3), 1.25 eV above the valence-band top and 0.74 eV below the conduction-band bottom. That isn't among the levels above, since the state at a charge of −2 misses being stable by 0.07 eV where it comes nearest. In that state, with one unpaired electron and 73% of the atoms' spin on three Se and one S, its 3 nearest S (at first 2.68 to 2.71 Å away) move by up to 0.7 Å outwards and 0.1 Å inwards, and its 3 nearest Se (at first 2.70 to 2.77 Å away) move by up to 0.5 Å inwards.", "At a charge of +3, +1, 0 and −1 at least one starting structure didn't settle, or rearranged the whole cell, and is left out. At a charge of −1 or above, the vacancy's holes can bond the anions around it in many ways. So further starting structures brought those anions together, or moved one towards the empty site. The most promising new structures, if any, were also relaxed in r²SCAN+rVV10, and count where it finds them clearly lower. A still lower one isn't ruled out.", "These further numbers aren't settled. States at a charge of +1, 0 and −1 aren't counted, since the whole cell rearranged. If they are counted, then by r²SCAN+rVV10's own states, at +3, +2, +1, 0, −1, −2 and −3, (+3/+1) lies 0.20 eV above the valence-band top, (+1/0) lies 0.54 eV above the valence-band top and (0/−1) lies 0.61 eV above the valence-band top. A rearranged cell's energy may include the 0.99 eV that the perfect supercell gains too. The formation energy in mid-gap is then 0.42 eV, under the conditions of growth that favour the defect most.", "At a charge of +1, +2 and +3 it has in effect become Se on In's site beside a vacancy of Se. No barrier to that change was calculated, so a plain vacancy may persist, with other levels. Only the nearest neighbours are listed, so longer bonds may be left out.", "The remaining notes are on the crystal's structure and ground state.", "The crystal's relaxation moved far from the starting structure."], "on_the_method": {"known_error": "This sort of defect wasn't checked systematically, but donors' levels deeper than 0.1 eV were 0.4 eV from measured ones on average, and anion vacancies' 0.6 eV; formation energies were 0.5 eV off for Schottky and Frenkel pairs, nearly all in halides, and a like calculation of neutral oxygen vacancies was 0.8 eV off."}}, "run_times": {"this_property": ["Our DFT code, r²SCAN single point, 2 runs (10 atoms): 8 s (36 k-points) and 16 s (144 k-points) on 4 vCPUs (AMD EPYC).", "Our DFT code, r²SCAN single point with band energies (10 atoms, 36 k-points, bands at 99 k-points): 9 s on 16 vCPUs (AMD EPYC).", "Our DFT code, r²SCAN single point with band energies, 2 runs (10 atoms, 36 k-points): 8 s (bands at 15 k-points) and 17 s (bands at 59 k-points) on 4 vCPUs (AMD EPYC).", "Our DFT code, HSE06 single point with band energies (10 atoms, 36 k-points, bands at 6 k-points): 94 s on 16 vCPUs (Intel Xeon).", "Our DFT code, r²SCAN single point with band energies (10 atoms, 100 k-points, bands at 4 k-points): 13 s on 4 vCPUs (Intel Xeon).", "Our DFT code, r²SCAN DFPT Γ-point phonons, permittivity and Born charges with their ground state (10 atoms, 60 k-points, 240-point k-mesh for the density and further k-points of its own for the field's response): 96 s on 16 vCPUs (Intel Xeon).", "pydefect, finite-size charge corrections, 76 runs: 2 to 4 s each on 4 vCPUs (AMD EPYC), summing to 3.0 min.", "Its runs, timed or not, include those on the perfect crystal, and any on an element, but not those behind its hull of competing phases."]}}